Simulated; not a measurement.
{"formula": "Sc8Ge3AsTe4", "space_group": "R-3m", "property": "orbital make-up of the electronic states", "method": {"name": "r²SCAN, with Löwdin's projections of the states", "program": "our DFT code", "known_error": "In our tests on 61 crystals, our DFT code and VASP agreed within 0.05 eV on a centre and 1 point on a share nine times in ten, but another choice of orbitals often changes a share by 10 to 60% of itself, and typically moves a centre by 0.1 eV, or by 0.3 for an early metal's d and 0.7 for a metal's p."}, "notes": ["Our DFT code projects the states on free atoms' orbitals, made orthogonal by Löwdin's method, and our own script averages over energy, so counts and shares are approximate.", "A shell's centre is the mean energy of the middle 80% of its filled states, over all its element's atoms, and its marks are the means around their 10% and 90% points. Its count includes its share of the bonds, so a formally empty shell has one too.", "Energies are from the Fermi level, and states are counted down to −17 eV. A shell may have gaps between its marks, so its centre is a mean and needn't be a level. Weight in a distant band can pull a mark far out, and the centre too.", "Densities of states are of both spins, and are converged to about 5%, except beside narrow peaks and in dips. Those at the Fermi level are averaged over about 0.1 eV, so beside a steep edge they take in its tail.", "The rest of the states lies in shells that aren't named, such as most elements' outer s, or in no orbital, as between the atoms. Most metals' empty p shells aren't projected on, so their neighbours' counts and shares take in part of that weight.", "The d shell of Sc is wide enough to take in part of the neighbours' states, so its weight in the filled states and at the Fermi level can be too high.", "These states are calculated without spin–orbit coupling, which would split Te 5p."], "structure": {"cell": {"a": 8.018, "c": 20.045}, "sites": [["Sc", "6c", 0, 0, 0.2393], ["Sc", "18h", 0.1651, 0.8349, 0.0947], ["Ge", "9d", 0.5, 0, 0.5], ["As", "3b", 0, 0, 0.5], ["Te", "3a", 0, 0, 0], ["Te", "9e", 0.5, 0, 0]], "relaxed_in": "r²SCAN", "starting_structure": "a calculated one from the Alexandria database"}, "values": {"filled_shells": {"Sc 3d": {"electrons_per_atom": 1.8, "centre_eV": -2.5, "lower_mark_eV": null, "upper_mark_eV": -0.8}, "Ge 4s": {"electrons_per_atom": 1.5, "centre_eV": -8.46, "lower_mark_eV": -8.9, "upper_mark_eV": -7.1}, "Ge 4p": {"electrons_per_atom": 3.5, "centre_eV": -1.99, "lower_mark_eV": -4.1, "upper_mark_eV": -1.1}, "As 4s": {"electrons_per_atom": 1.6, "centre_eV": -11.29, "lower_mark_eV": -11.4, "upper_mark_eV": -10.5}, "As 4p": {"electrons_per_atom": 4.1, "centre_eV": -3.15, "lower_mark_eV": -4.6, "upper_mark_eV": -2.0}, "Te 5s": {"electrons_per_atom": 1.7, "centre_eV": -12.17, "lower_mark_eV": -12.7, "upper_mark_eV": -11.0}, "Te 5p": {"electrons_per_atom": 4.7, "centre_eV": -3.79, "lower_mark_eV": -5.2, "upper_mark_eV": -2.2}}, "states_at_the_fermi_level_per_eV_per_atom": 0.2, "mean_states_per_eV_per_atom_in_ranges_from_the_fermi_level": {"−1.5 to 0 eV": 0.36, "−0.3 to 0 eV": 0.17, "0 to 0.3 eV": 0.29, "0 to 1.5 eV": 0.64}, "shares_at_the_fermi_level_percent": {"Sc 3d": 82, "Ge 4p": 6, "Te 5p": 6, "As 4p": 1, "the rest": 5}, "states_at_the_fermi_level_per_eV_per_atom_of_its_element": {"Sc 3d": 0.33, "Ge 4s": 0.001, "Ge 4p": 0.066, "As 4s": 0.001, "As 4p": 0.032, "Te 5s": 0.001, "Te 5p": 0.047}}, "ground_state": {"method": "r²SCAN", "program": "our DFT code", "energy_above_hull_meV_per_atom": 11, "magnetic_order": "none"}, "notes_on_the_results": {"notes": ["Part of Sc 3d lies far down, among the s bands, which pull its lower mark down to −6.8 eV, so that isn't given as a value.", "Within 1.5 eV of the Fermi level the density of states, per eV and atom and averaged over about 0.1 eV, is highest (1.36) at the upper end of that range. Within 1.5 eV of the Fermi level it is lowest (0.093) at −0.40 eV."]}, "run_times": {"this_property": ["Our DFT code, r²SCAN single point with density of states (16 atoms, 6×6×6 k-mesh, 10×10×10 k-mesh for the density of states): 33 s on 16 vCPUs (AMD EPYC)."]}}